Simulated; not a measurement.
{"formula": "C2H4LiO5P", "space_group": "P2_1/c", "property": "surface energy and band edges", "of": {"face": "(0 0 1)", "termination": "H, with LiO at 0.26 Å beneath it as cut"}, "method": {"name": "r²SCAN+rVV10 on a slab, with HSE06 for the band edges that are marked so", "program": "dft", "known_error": "In our tests on ten faces, ionisation energies were on average 0.4 eV off in HSE06 and 0.8 in r²SCAN, and up to 1.1 and 1.7 too low (MgO), and seven faces' affinities 0.3 and 0.4 eV off on average, and up to 0.9 and 1.2; the surface energy is untested."}, "notes": ["The band edges are the crystal's own, and leave out the face's states in the gap.", "The cut breaks 6.0 Li–O (1.90 to 1.93 Å) bonds per nm², besides 6.0 H···O (1.54 to 1.60 Å) hydrogen bonds, for the two new faces together.", "The slab is bare and stoichiometric. A learned potential (PET-OMat) chose its cut and starting positions, from which r²SCAN+rVV10 relaxed it, with its middle held. A reconstruction may have been missed.", "The remaining notes are on the crystal's structure and ground state.", "The gap in r²SCAN+rVV10 is typically 20 to 30% too narrow, by our tests."], "caution": "Some of these results are doubtful; see the notes after them.", "values": {"surface_energy_J_per_m2": 0.46, "ionisation_energy_eV": 7.24, "electron_affinity_eV": 1.54, "ionisation_energy_hse06_eV": 8.1, "electron_affinity_hse06_eV": 1.06, "gap_at_face_eV": 5.58, "filled_surface_states_above_valence_top_eV": 0.11, "tensile_surface_stress_averaged_over_directions_N_per_m": 0.7, "outer_atoms_move_out_from_slab_middle_A": {"H": -0.03}}, "structure": {"cell": {"a": 6.393, "b": 10.513, "c": 7.283, "beta": 94.64}, "sites": [["Li", "4e", 0.0995, 0.1774, 0.4302], ["H", "4e", 0.0904, 0.0968, 0.0838], ["H", "4e", 0.2788, 0.5516, 0.1042], ["H", "4e", 0.3887, 0.7362, 0.6534], ["H", "4e", 0.4063, 0.5925, 0.5286], ["C", "4e", 0.3898, 0.633, 0.6649], ["C", "4e", 0.4347, 0.094, 0.699], ["P", "4e", 0.1369, 0.5848, 0.7383], ["O", "4e", 0.0318, 0.1473, 0.8883], ["O", "4e", 0.1229, 0.0654, 0.2152], ["O", "4e", 0.1305, 0.6124, 0.9406], ["O", "4e", 0.3538, 0.167, 0.5834], ["O", "4e", 0.3822, 0.5269, 0.2106]], "relaxed_in": "r²SCAN+rVV10", "starting_structure": "a measured one from the Crystallography Open Database", "slab": {"atoms": 156, "thickness_A": 21.8, "surface_cell": {"a": 6.39, "b": 10.51, "gamma": 90.0}}}, "ground_state": {"method": "r²SCAN+rVV10", "program": "dft", "energy_above_hull_meV_per_atom": 110, "magnetic_order": "none"}, "notes_on_the_results": {"notes": ["Relaxing moves H atoms by up to 1.8 Å, so the values are of a face that has rearranged, and may no longer end as it was cut.", "Another cut of this face gives 0.52 J/m².", "Some cuts of the crystal, or forms of them, were left out for a molecule that they have, so a lower one may have been missed. A crystal with a scheduled precursor beside another sort of molecule isn't calculated here, since that molecule could be a reagent, and Schedule 2B of the Chemical Weapons Convention lists the precursor as one for chemical weapons."]}, "run_times": {"this_property": ["The learned potential PET-OMat, first guess at the structure, which DFT may not use (52 atoms): 15 s on 4 vCPUs (Intel Xeon).", "The learned potential PET-OMat, screening and relaxations of candidate slabs, 5 runs: from 11 s (at most 128 atoms) to 21 min (at most 200 atoms, 7 faces) on 16 vCPUs (AMD EPYC), summing to 52 min.", "r²SCAN+rVV10 relaxation in a fixed cell, 10 runs (cell with vacuum): from 21 s (52 atoms, 9 k-points, 7 steps) to 98 s (156 atoms, 6 k-points, 10 steps) on 16 vCPUs, summing to 10 min.", "r²SCAN+rVV10 single point, 17 runs: from 7 s (52 atoms, 36 k-points) to 1.8 min (260 atoms, 8 k-points, cell with vacuum) on 16 vCPUs (AMD EPYC), summing to 9.4 min.", "r²SCAN+rVV10 single point (52 atoms, 4 k-points, cell with vacuum): 23 s on 4 vCPUs (AMD EPYC).", "r²SCAN+rVV10 single point with band energies, 7 runs: from 4 s (52 atoms, 12 k-points, bands at 1 k-point) to 3.6 min (260 atoms, 8 k-points, bands at 17 k-points, cell with vacuum) on 16 vCPUs, summing to 11 min.", "HSE06 single point with band energies (52 atoms, 12 k-points, bands at 2 k-points): 19 s on 16 vCPUs (AMD EPYC).", "HSE06 single point, 5 runs (cell with vacuum): from 21 s (52 atoms, 4 k-points) to 78 s (156 atoms, 2 k-points) on 16 vCPUs (AMD EPYC), summing to 5.2 min.", "Together these used 23 vCPU-hours.", "These runs were for 5 cuts of its faces together."]}}